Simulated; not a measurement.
{"formula": "Na2MnHf2Te6", "space_group": "C2/m", "property": "Bader charges", "method": {"name": "r²SCAN+rVV10, with Bader's analysis of the density", "program": "our DFT code", "known_error": "In our tests on over 100 crystals, our DFT code's and VASP's mean charges of an element differed by 0.01 e in the median, and by about 0.3 e at most, in perchlorates, where our DFT code's match a calculation with all the electrons."}, "notes": ["A Bader charge is not an oxidation state: in a salt it's usually smaller, and in an alloy it also counts how the atoms share the space.", "Our own script averages the atoms' charges, and gives any maximum of the density on a bond between two like atoms of a non-metal or metalloid to those atoms.", "The values leave out spin–orbit coupling.", "The remaining notes are on the crystal's structure and ground state.", "Without a U, the gap in r²SCAN+rVV10 of a compound with moments on an open d shell can be several times too narrow.", "With spin–orbit coupling a gap in r²SCAN+rVV10 is usually too narrow, so it needn't be nearer the real one than the gap without.", "r²SCAN+rVV10 can choose the wrong magnetic order, or give one to a crystal that really has none."], "caution": "The crystal's structure or ground state is in some doubt; see the notes after the results.", "structure": {"cell": {"a": 7.119, "b": 12.391, "c": 7.841, "beta": 107.79}, "sites": [["Na", "4g", 0, 0.1647, 0], ["Mn", "2c", 0, 0, 0.5], ["Hf", "4h", 0, 0.3316, 0.5], ["Te", "4i", 0.2649, 0, 0.2796], ["Te", "8j", 0.2442, 0.1669, 0.723]], "relaxed_in": "r²SCAN+rVV10", "starting_structure": "a calculated one from the Alexandria database"}, "values": {"mean_charges_e": {"Na": 0.85, "Mn": 1.04, "Hf": 1.89, "Te": -1.08}, "mean_basin_volumes_Å3": {"Na": 10.0, "Mn": 14.0, "Hf": 14.9, "Te": 44.1}}, "ground_state": {"method": "r²SCAN+rVV10", "program": "our DFT code", "energy_above_hull_meV_per_atom": 24, "magnetic_order": "antiferromagnetic"}, "notes_on_the_results": {"notes": ["The remaining notes are on the crystal's structure and ground state.", "The ground state's band edges weren't searched for again with spin–orbit coupling, so its gap with that may be too wide."]}, "run_times": {"this_property": ["Our DFT code, r²SCAN+rVV10 single point with Bader charges (22 atoms, 80 k-points, spin-polarised): 61 s on 16 vCPUs (Intel Xeon)."]}}